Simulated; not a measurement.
{"formula": "ScRu2GaC", "space_group": "Cmcm", "property": "optical response and colour of a metal", "method": {"name": "r²SCAN", "program": "dft", "known_error": "In our tests on 21 metals, its reflectance near 633 nm missed the measured one by 4 percentage points in the median, but by 19 to 28 in copper, TiN and AuAl₂, and in an earlier test by 38 in VN."}, "notes": ["The spectrum is that of independent particles, without local fields or spin–orbit coupling. The free electrons' damping isn't calculated, but taken as 0.1 eV. The transitions between bands are smeared by 0.1 eV, and their lifetimes, which would smooth peaks and dips, are left out.", "A reflectance is a flat surface's at normal incidence, and the colour is that of its mirror reflection in daylight. They and ε are means over polarisations. The film is free-standing and has that mean ε, and the sunlight is AM1.5G. The sphere is far smaller than the wavelength, and a value for a range is a mean over photon energy.", "The lowest plasmon is taken as the first energy at which ε₁ rises through zero with an ε₂ under 2, or under 5 if that zero is sharp. The strongest peak of energy loss can lie far higher. Over 8 eV ε₁ often grazes zero, so the plasmon can be many eV wide, and another zero could have counted. Its energy hasn't been tested against measurement."], "values": {"unscreened_plasma_energy_of_free_electrons_eV": 3.55, "least_unscreened_plasma_energy_over_polarisations_eV": 3.35, "polarisation_of_plasmon_and_onset": "along b", "lowest_plasmon_eV": 19.66, "interband_onset_eV": null, "reflectance_percent": {"450 nm": 49, "550 nm": 54, "633 nm": 52, "650 nm": 52}, "permittivity_at_633_nm": {"ε1": 4.2, "ε2": 23}, "interband_ε2": {"0.5 eV": 40, "0.75 eV": 38, "1 eV": 33, "1.25 eV": 27, "1.5 eV": 30, "2 eV": 23, "3 eV": 15, "5 eV": 9.3}, "colour_CIELAB": {"L*": 78, "a*": -2, "b*": 4, "C*": 4}, "sunlight_absorbed_by_an_opaque_piece_percent": 45, "daylight_through_a_10_nm_film_percent": 20, "width_of_hyperbolic_range_eV": 0.0, "absorption_of_a_small_sphere_in_water_um2_per_um3": {"400 to 700 nm": 13, "700 to 1350 nm": 4.9}, "mean_interband_ε2_from_800_to_2500_nm": 33}, "structure": {"cell": {"a": 3.096, "b": 12.164, "c": 7.496}, "sites": [["Sc", "4c", 0, 0.475, 0.25], ["Ru", "8f", 0, 0.1478, 0.0436], ["Ga", "4c", 0, 0.757, 0.25], ["C", "4a", 0, 0, 0]], "relaxed_in": "r²SCAN", "starting_structure": "a calculated one from the Alexandria database"}, "ground_state": {"method": "r²SCAN", "program": "dft", "energy_above_hull_meV_per_atom": 42, "magnetic_order": "none"}, "notes_on_the_results": {"notes": ["The free electrons' plasma energy is 3.55 eV (3.5 along a, 3.8 along b and 3.3 along c). The plasmon is given for light polarised along b, where the crystal conducts best. That polarisation's ε₁ first rises through zero at 0.45 eV, but with an ε₂ of 70 that is too damped to count as a plasmon. The lowest zero that is sharp, or has little loss, is the plasmon at 19.66 eV.", "Up to 8 eV, the mean ε₂ of the transitions between bands has a local peak of 38 at 0.6 eV. For light polarised along b, the ε₂ of the transitions between bands is already over 1 at 0.3 eV, the lowest energy that is looked at, so no onset is given. A clear window, in which it stays under 1 just above the plasmon, is looked for only where the plasmon lies under 5 eV.", "At 633 nm, by axis, ε is 9.1 + 15i along a, 2.4 + 31i along b and 1.0 + 22i along c. Depending on the polarisation, it reflects 44% along a, 59% along b and 54% along c, a contrast of 15 points.", "The absorption of a small sphere of it in water has no strong, clear peak between 0.5 and 5 eV, but rises to 48 μm² per μm³ by 5 eV. The sphere's plasmon needs ε₁ near −3.5 and a small ε₂.", "From 2.24 eV to 5.63 eV, ε₁ is negative for one polarisation and positive for another, and that is the widest of several such stretches. But to count as hyperbolic it has to be larger in size than ε₂ in both, and no such range is 0.05 eV wide. Within that stretch it comes nearest at 3.16 eV, where ε is 3.9 + 9.5i along a, −8.1 + 16i along b and 0.89 + 14i along c."]}, "run_times": {"this_property": ["r²SCAN single point with independent-particle optics (10 atoms, 450 k-points, 225-point k-mesh for the optics, 136 bands, k·p interpolation between the k-points): 2.3 min on 4 vCPUs (AMD EPYC)."]}}